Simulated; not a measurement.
{"formula": "CsW2O6", "space_group": "Fd-3m", "property": "magnetic ground state among collinear orders", "method": {"name": "r²SCAN", "program": "dft", "known_error": "On oxides and halides that come out as metals without a U in our tests, it told rightly whether a magnet has a net moment or is an antiferromagnet in 25 of 44, and gave moments to 32 of 38 that have no magnetic order. Its competing phases and elements may have used any of our builds. Put on one zero, their energies agreed within 0.13 meV per atom in nine of ten, but about one magnetic run in fifty ended in another state."}, "notes": ["The moments are spins alone, and a site's is that within a sphere whose radius is about 0.4 of its atom's shortest bond.", "The values with spin–orbit coupling rest on a further run, with no atom moved and the spins started along c. All the others leave it out.", "The polarisation is averaged over about 0.1 eV.", "Without a U, r²SCAN can turn an insulating oxide or halide with moments into a metal.", "r²SCAN can give a metal moments that are too large, or that the real one lacks, and can choose the wrong order."], "caution": "Some of these results are doubtful; see the notes after them.", "structure": {"origin_choice": 2, "cell": {"a": 10.332}, "sites": [["Cs", "8a", 0.125, 0.125, 0.125], ["W", "16d", 0.5, 0.5, 0.5], ["O", "48f", 0.4404, 0.125, 0.125]], "relaxed_in": "r²SCAN", "starting_structure": "a calculated one from the Materials Project"}, "values": {"magnetic_order": "ferromagnetic", "kind_of_order_is_decided_in_this_method": true, "net_moment_μB_per_formula_unit": 1.0, "magnetisation_T": 0.085, "site_moments_μB": {"W": 0.23}, "spin_polarisation_at_fermi_level_percent": 100, "whole_band_gap_of_the_insulating_spin_eV": 3.5, "with_spin_orbit": {"sizes_of_spin_moments_μB": {"W": 0.2}, "net_spin_moment_μB_per_formula_unit": 0.87}, "without_it_on_the_same_k_points": {"sizes_of_spin_moments_μB": {"W": 0.23}, "net_spin_moment_μB_per_formula_unit": 1.0}, "list_of_orders": [{"order": "parallel spins", "energy_meV_per_magnetic_atom": 0}, {"order": "spins opposed in 1/4 of the W–W pairs at 3.65 Å and half at 6.33 Å (0.2 μB on only 3/4 of the W)", "energy_meV_per_magnetic_atom": 20}, {"order": "spins opposed in 1/3 of the W–W pairs at 3.65 Å and 2/3 at 6.33 Å", "energy_meV_per_magnetic_atom": 28}, {"order": "no moments", "energy_meV_per_magnetic_atom": 50}]}, "ground_state": {"method": "r²SCAN", "program": "dft", "energy_above_hull_meV_per_atom": 28}, "notes_on_the_results": {"notes": ["By their coarse meshes of k-points, the list's energies can be several meV off.", "The pairs that O bridges at over 140° are W–O–W at 3.65 Å (143°).", "This is the lowest state found from 14 collinear starts. The list's distances and energies, per W, are from rougher runs with fewer k-points, on the structure relaxed from parallel spins. With the two compared states relaxed and with the full k-points, the best other state (spins opposed in none of the pairs at 3.65 Å and half at 6.33 Å) lies 11.4 meV per W higher.", "The W ions lie on a symmetry axis and, by a rough count from the net moment, may have their d level partly filled. Uniform strains that split it led to no clearly lower state, but no run started from a Jahn–Teller distortion that alternates from ion to ion. So r²SCAN could have missed a gap that needs such a distortion, or an order of the orbitals or charges.", "It is a half-metal, with its gap in the minority spin."]}}